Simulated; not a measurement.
{"formula": "Fr2CrBr4", "space_group": "I4/mmm", "property": "orbital make-up of the electronic states", "method": {"name": "r²SCAN+U+rVV10 (U = 1 eV on Cr), with Löwdin's projections of the states", "program": "our DFT code", "known_error": "In our tests on eleven compounds of Cr to Ni, VASP's U, which acts on other orbitals than our DFT code's, gave the d states 1 to 9 points more of the valence edge, in one made the lowest empty state another band's, and moved the d states' centre up by up to 0.4 eV and the anion's p down by up to 0.6 in the five where those were compared, while another choice of orbitals often changes a share by 10 to 60% of itself."}, "notes": ["Our DFT code projects the states on free atoms' orbitals, made orthogonal by Löwdin's method, and our own script averages over energy, so counts and shares are approximate.", "A shell's centre is the mean energy of the middle 80% of its filled states, over all its element's atoms, and its marks are the means around their 10% and 90% points. Its count includes its share of the bonds, so a formally empty shell has one too.", "Energies are from the Fermi level, and states are counted down to −17 eV. A shell may have gaps between its marks, so its centre is a mean and needn't be a level. Weight in a distant band can pull a mark far out, and the centre too.", "The U lowers the filled states of the shell that it acts on and raises the empty ones, so these figures depend on its size.", "Densities of states are of both spins, and are converged to about 5%, except beside narrow peaks and in dips. Those at the Fermi level are averaged over about 0.1 eV, so beside a steep edge they take in its tail.", "The empty d shell of Fr isn't projected on, though those of Ca, Sr and Ba are. So the other atoms' figures take in part of that weight, and can read up to about a fifth higher than they would beside one of those three.", "The rest of the states lies in shells that aren't named, such as most elements' outer s, or in no orbital, as between the atoms. Most metals' empty p shells aren't projected on, so their neighbours' counts and shares take in part of that weight.", "These states are calculated without spin–orbit coupling, which would split Br 4p.", "The remaining notes are on the crystal's structure and ground state.", "Rough estimates, from structures that learned potentials relaxed, put some other structures of this formula higher, and DFT didn't calculate them.", "Nearly all the compounds of Fr from which the hull is built are copies of like elements' compounds, so a missing competing phase is likelier than usual.", "r²SCAN+U+rVV10 can choose the wrong magnetic order, or give one to a crystal that really has none."], "caution": "The crystal's structure or ground state is in some doubt; see the notes after the results.", "structure": {"cell": {"a": 5.418, "c": 17.544}, "sites": [["Fr", "4e", 0, 0, 0.3573], ["Cr", "2a", 0, 0, 0], ["Br", "4c", 0, 0.5, 0], ["Br", "4e", 0, 0, 0.1475]], "relaxed_in": "r²SCAN+U+rVV10 (U = 1 eV on Cr)", "starting_structure": "a guess, made by putting other elements into another crystal's structure, with its cell estimated from like compounds, by learned potentials and a fit to DFT's volumes"}, "values": {"filled_shells": {"Cr 3d": {"electrons_per_atom": 4.6, "centre_eV": -2.61, "lower_mark_eV": -4.5, "upper_mark_eV": -1.0}, "Br 4p": {"electrons_per_atom": 5.6, "centre_eV": -3.53, "lower_mark_eV": -5.0, "upper_mark_eV": -2.5}}, "states_at_the_fermi_level_per_eV_per_atom": 0.1, "mean_states_per_eV_per_atom_in_ranges_from_the_fermi_level": {"−1.5 to 0 eV": 0.093, "−0.3 to 0 eV": 0.097, "0 to 0.3 eV": 0.12, "0 to 1.5 eV": 0.095}, "shares_at_the_fermi_level_percent": {"Cr 3d": 66, "Br 4p": 27, "the rest": 8}, "states_at_the_fermi_level_per_eV_per_atom_of_its_element": {"Cr 3d": 0.46, "Br 4p": 0.047}}, "ground_state": {"method": "r²SCAN+U+rVV10", "program": "our DFT code", "energy_above_hull_meV_per_atom": 17, "magnetic_order": "ferromagnetic", "kind_of_order_is_decided_in_this_method": false}, "notes_on_the_results": {"notes": ["Within 1.5 eV of the Fermi level the density of states, per eV and atom and averaged over about 0.1 eV, is highest (0.32) at +0.65 eV. It stays above half of that from +0.38 to +0.72 eV. Within 1.5 eV of the Fermi level it is lowest (0.000) at +1.40 eV.", "The remaining notes are on the crystal's structure and ground state.", "The magnetic order is undecided, since the lowest states are too close to rank with confidence.", "The Cr ions lie on a symmetry axis and, by a rough count from the net moment, may have their d level partly filled, and no run started from a Jahn–Teller distortion that alternates from ion to ion. So r²SCAN+U+rVV10 could have missed a gap that needs such a distortion, or an order of the orbitals or charges.", "The electrons with a U may settle in several states, and this is the lowest that a search found in this cell.", "The crystal comes out as a metal with its U, which suits insulators: a U favours moments, and an order of charges or orbitals that would open a gap can be missed."]}, "run_times": {"this_property": ["Our DFT code, r²SCAN+U+rVV10 single point with density of states (7 atoms, 7×7×7 k-mesh, 13×13×13 k-mesh for the density of states, spin-polarised): 25 s on 16 vCPUs (AMD EPYC)."]}}